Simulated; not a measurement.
{"step": "Ru(CO)4* → Ru(CO)3* + CO*", "covered_by": "Ru*, 16 in the cell, or 16.5 a nm²", "face": "CsCl-type RuSi(110)", "about": "Part of a network of reactions for the thermal atomic layer deposition of RuSi on itself. The slab was cut from the crystal at rev-vdW-DF2's lattice (a = 2.931 Å), and is 6.3 Å thick, with its lowest 50% of atoms held and Ru and Si outermost. In rev-vdW-DF2 it had the lowest surface energy of 8 endings of 5 low-index faces that aren't polar, each in its smallest cell, at chemical potentials midway between those of the film's equilibria with its two neighbouring solids. In rev-vdW-DF2's tests of this slab with Cl, CO and an adatom, a finer k-mesh than the energies' moved an energy of adsorption by up to 0.03 eV (1.5%), a wider cell (where the site was the same) by 0.02 eV (1.1%), and more held layers by 0.04 eV (2.2%), where the percentages are of those energies' mean size. The film is taken to be this form of the crystal, though it may grow in another, or be amorphous.", "method": "Plane-wave PAW DFT in our DFT code. rev-vdW-DF2 made the structures and vibrations, from starts that learned potentials proposed, and r²SCAN+rVV10, optB88-vdW and RPBE are single points on those structures. optB88-vdW is close kin to rev-vdW-DF2, so their agreement shows little. RPBE has no dispersion, so it binds large fragments too weakly, to the slab and to each other. A star marks what is adsorbed. Energies are electronic, with no zero-point energy unless they say so. PET-MAD ran with D3 dispersion. The slab is Ru32Si32, with its lowest 32 atoms held, in a cell of 0.97 nm² by 27.5 Å, with a dipole correction. Its k-mesh is 2×2 shifted for structures and 3×3 for energies, which are extrapolated from a Gaussian smearing of 0.2 eV. Each energy had a search for lower electronic states. rev-vdW-DF2's also tested for a magnet, and the other methods have spin only where it found one. But r²SCAN+rVV10, which favours magnets, was tried with spin on this layer in any case. In a bond or a structure the slab's atoms are marked (s) and the layer's (l), and z is from the slab's highest atom under the layer alone. Atoms count as bonded within 1.22 times the sum of their covalent radii plus 0.1 Å, and hollows of different stacking aren't told apart. Wavenumbers are with the slab held still, so by the reduced mass the stretch of a bond to one of its atoms is too low, by up to about half where that atom is much the lighter. The layer is held still too, so the stretch of a heavy atom's bond to one of its light atoms can be several times too low. The layer serves as the surface. Its atoms stay near their places in the lowest arrangement found in which all touch the slab, and none of the slab's moves by over about 1.8 Å. Each energy is taken against that layer alone. Whatever the equation names is added to the whole layer. Whether such a layer would form, or last at a process's temperature, isn't tested here. Each reactant and product is at its lowest found, in a cell of its own with the whole layer.", "the_layer_alone_in_rev-vdW-DF2": {"copies_by_their_bonds": {"Ru to 2 Ru and 2 Si": 8, "Ru to 2 Ru": 8}, "contacts_of_bonding_length_between_copies": {"Ru–Ru": 44}}, "search": "The learned potential PET-MAD began 18 scans and 40 guesses with the bonds half made, and refined the lowest. DFT tried 2 of its lowest paths, and a lower one may exist. Moves between sites are taken to be faster than the step.", "known_errors": ["Against 15 barriers of small molecules on Ru, Rh, Ir and NiAl, derived from measurements (three are those of functionals that match molecular beams, one of them RPBE), the mean absolute error was 0.41 eV (46% of the mean size) in rev-vdW-DF2, 0.50 (55%) in r²SCAN+rVV10, 0.35 (39%) in optB88-vdW and 0.16 (18%) in RPBE. On average rev-vdW-DF2 put the 7 from the gas 0.56 eV (77%) too low, the 5 splittings on the surface 0.29 eV (31%) too low and the 3 recombinations 0.28 eV (22%) too high. In rev-vdW-DF2, 29 differences between them of over 0.2 eV (0.87 on average) were 58% off, and 86% had the right sign. So rev-vdW-DF2 missed our pass mark (0.2 eV and 25%, with differences under 50% off and 85% right in sign). RPBE met it. Trends between faces are barely tested. No measured case had a halogen, a precursor or a large ligand, or was on Mo or a silicide.", "In all 26 whole reactions that were checked against tabulated enthalpies (of metal halides, carbonyls and RuO₄), all four methods put the way from the gaseous precursor to the film too far uphill, by a mean 1.6 to 1.9 eV a molecule (47% to 57% of the mean size). Their spread doesn't show this error, and how it's shared among the steps is unknown.", "That check is of clean faces. Among spectators only two values were checked, water's binding among O on Ru and CO's barrier to burning among O on Rh (with 0.44 of a layer, against the measured 0.5), and the mean absolute error was 0.18 eV (20% of the mean size) in rev-vdW-DF2, 0.33 (37%) in r²SCAN+rVV10, 0.18 (21%) in optB88-vdW and 0.27 (30%) in RPBE. These are too few for a pass.", "A lower arrangement may exist. A fragment that is no step's reactant has seldom had such a start.", "Of 161 random states and tops on covered faces, a search twice as long from another seed found one lower by over 0.1 eV for 29 (18%), by 1.12 eV at most, and only a higher one for 25. It found one for 1 of the 2 that had none.", "In 14 random cases with no spin in the narrower cells, VASP's r²SCAN+rVV10 gave the saddles' heights over their two ends within 0.008 eV of this program's on average (1.0% of their mean size), and 0.04 eV at worst."], "outcome": "The top is a saddle that was converged on DFT's forces, with a negative curvature along its mode. DFT relaxations from its two sides gave the structures before and after it. Those could stop at 0.05 eV/Å, so either may be a shelf and no true minimum.", "top_above_the_reactants_eV": {"covered": {"rev-vdW-DF2": 0.02, "r²SCAN+rVV10": 0.01, "optB88-vdW": -0.03, "RPBE": -0.04, "range": "0.06 eV, of values near zero (0.05 eV without RPBE)"}}, "top_above_the_free_molecule_eV": {"covered": {"rev-vdW-DF2": -5.39, "r²SCAN+rVV10": -6.29, "optB88-vdW": -5.1, "RPBE": -3.34, "range": "2.95 eV, 59% of their mean size (1.19 eV without RPBE)", "signs": "agree"}, "clean": {"rev-vdW-DF2": -3.02, "r²SCAN+rVV10": -3.31, "optB88-vdW": -2.94, "RPBE": -1.55}}, "rise_of_the_top_from_the_clean_face_eV": {"rev-vdW-DF2": -2.38, "r²SCAN+rVV10": -2.98, "optB88-vdW": -2.16, "RPBE": -1.79, "range": "1.19 eV, 51% of their mean size (0.82 eV without RPBE)", "signs": "agree"}, "rates": {"about": "By transition-state theory, at kT/h over the highest in free energy of the top and the two sides, with no tunnelling, diffusion or count of equivalent paths. Where two fragments meet, a constant is per site, and is to be multiplied by both coverages. The adsorbate's atoms vibrate harmonically on a rigid slab, with imaginary modes and those under 50 cm⁻¹ raised to that, which understates the entropy of what is loosely bound. They leave out the layer's own vibrations and the entropy of its arrangements. The products apart have no energy here, so no rise to them is counted.", "°C": [200, 300, 400], "forward": {"rev-vdW-DF2_zero_point_change_to_the_top_eV": -0.01, "rev-vdW-DF2_prefactor_over_the_top_at_300_°C_per_s": "4.3e+12", "log10_rate_constant_per_s": {"rev-vdW-DF2": [12.5, 12.5, 12.6], "r²SCAN+rVV10": [12.6, 12.6, 12.6], "optB88-vdW": [13.0, 12.9, 12.9], "RPBE": [13.0, 13.0, 13.0], "range": [0.5, 0.5, 0.4], "range_without_RPBE": [0.5, 0.4, 0.3]}}, "from_the_gas": {"about": "Of an ideal gas that is trapped at every collision, and then either leaves or takes this step, on 15 sites a nm².", "collisions_per_site_and_s_at_10_Pa": [5500.0, 5000.0, 4600.0], "log10_chance_per_collision": {"rev-vdW-DF2": [0.0, 0.0, 0.0], "r²SCAN+rVV10": [0.0, 0.0, 0.0], "optB88-vdW": [0.0, 0.0, 0.0], "RPBE": [0.0, 0.0, 0.0], "range": [0.0, 0.0, 0.0], "range_without_RPBE": [0.0, 0.0, 0.0]}}}, "in_rev-vdW-DF2": {"apart": {"Ru(CO)4*": "Ru to 4 Ru; C to 3 Ru (×2); O to 1 Ru (×2); C to 2 Ru"}, "along_the_path": {"before": {"eV_against_the_top_on_the_structures_mesh": -0.02, "parting_Ru1–C4_Å": 2.49, "bonded": "Ru to 4 Ru; C to 3 Ru (×2); O to 1 Ru (×2); C to 2 Ru"}, "top": {"eV_against_the_top_on_the_structures_mesh": 0.0, "parting_Ru1–C4_Å": 2.69, "bonded": "Ru to 4 Ru; C to 3 Ru; O to 1 Ru (×2); C to 2 Ru (×2)"}, "after": {"eV_against_the_top_on_the_structures_mesh": -0.38, "parting_Ru1–C4_Å": 3.71, "bonded": "Ru to 4 Ru; C to 2 Ru (×2); O to 1 Ru (×2); C to 1 Ru"}}, "at_the_top": {"bonds_to_the_slab_Å": {"Ru1–Ru(l)": [2.76, 2.78, 2.79, 2.84], "C2–Ru(l)": [2.05, 2.16, 2.52], "O3–Ru(l)": [2.03], "C4–Ru(l)": [1.86, 2.42], "C6–Ru(l)": [1.98, 2.38], "O7–Ru(l)": [2.1]}, "own_bonds_Å": {"Ru1–C2": 1.99, "C2–O3": 1.28, "C4–O5": 1.2, "Ru1–C6": 1.96, "C6–O7": 1.26, "Ru1–C8": 1.91, "C8–O9": 1.15}, "bader_charge_e": -1.2, "bader_charges_e": {"Ru1": 0.63, "C2": 0.35, "O3": -1.04, "C4": 0.66, "O5": -1.11, "C6": 0.46, "O7": -1.05, "C8": 0.97, "O9": -1.08}, "work_function_eV": {"the_layer_alone": 5.37, "with_it": 5.71}, "wavenumbers_cm-1": "75i 52 65 72 113 116 131 177 192 272 308 337 347 356 390 404 427 439 444 460 467 536 619 1277 1392 1682 2011", "structure_Å": "Ru1 0.00 0.00 4.27; C2 -1.91 -0.17 3.73; O3 -2.92 -0.72 4.29; C4 0.02 2.67 3.94; O5 0.34 2.25 5.02; C6 0.55 -1.85 3.96; O7 0.27 -3.01 4.36; C8 -0.34 -0.45 6.09; O9 -0.59 -0.77 7.17; Ru(l) 1.55 -1.28 2.36; Ru(l) 0.91 1.18 1.86; Ru(l) -1.59 1.48 2.57; Ru(l) -1.11 -1.05 1.93; Ru(l) -3.70 -1.52 2.60; Ru(l) -0.06 3.62 2.34; Ru(l) -0.03 -3.52 2.35"}}, "notes": ["The clean face's top is no saddle.", "Where a top lies below the reactants or the products, the barrier is only the rise to the higher of those."], "doubts": ["Some of these results are doubtful; see the notes after them."], "notes_on_the_results": {"doubts": ["Ru(CO)4* had the program's warning on its electronic state: changed order, unconfirmed state.", "In rev-vdW-DF2 1 of 5 starts of Ru(CO)4* didn't stay as they were. The lowest of those became Ru(CO)3* + CO*, 0.26 eV above the given state, which may be short-lived.", "On PET-MAD 44 of 112 starts of Ru(CO)4* broke up, so it may split as it lands. Its state is only the lowest that stayed whole.", "The top had the program's warning on its electronic state: changed order, unconfirmed state.", "The layer alone has a moment in r²SCAN+rVV10 that differs from rev-vdW-DF2's by over 2 μB, so that energy may include the slab's own magnetism.", "The layer alone had the program's warning on its electronic state: lower energy magnetic state, saddle point, unconfirmed state."]}, "run_times": ["a search for a fragment's layers with the learned potential PET-MAD (84 atoms): 1,444 s on 16 vCPUs (AMD EPYC).", "anneals by molecular dynamics, and relaxations with a learned potential, and not DFT (80 atoms): 125 s on one shared H100.", "relaxations with a learned potential, and not DFT (80 atoms): 1 s on one shared H100.", "rev-vdW-DF2 relaxation of a slab in our DFT code, 5 runs (80 atoms): 104 to 271 s each on 16 vCPUs (AMD EPYC, Intel Xeon).", "rev-vdW-DF2 single point on a slab in our DFT code, with a search for lower electronic states, 4 runs (80 to 89 atoms): 50 to 293 s each on 16 vCPUs (AMD EPYC, Intel Xeon).", "a search for a fragment's poses with the learned potential PET-MAD (89 atoms): 1,378 s on 16 vCPUs (Intel Xeon).", "a search for a step's saddles with the learned potential PET-MAD (89 atoms): 545 s on 16 vCPUs (AMD EPYC).", "rev-vdW-DF2 search for a saddle and its ends in our DFT code, with the learned potential PET-MAD choosing the steps (89 atoms): 929 s on 16 vCPUs (Intel Xeon).", "r²SCAN+rVV10 single point on a slab in our DFT code, with a search for lower electronic states, 3 runs (80 to 89 atoms): 357 to 2,840 s each on 16 vCPUs (AMD EPYC, Intel Xeon).", "optB88-vdW single point on a slab in our DFT code, with a search for lower electronic states, 2 runs (80 to 89 atoms): 60 to 90 s each on 16 vCPUs (AMD EPYC, Intel Xeon).", "RPBE single point on a slab in our DFT code, with a search for lower electronic states, 2 runs (80 to 89 atoms): 41 to 87 s each on 16 vCPUs (AMD EPYC, Intel Xeon).", "a single point in our DFT code, with no result as it passed its time limit: 10,804 s on 16 vCPUs (Intel Xeon).", "r²SCAN+rVV10 single point on a slab in our DFT code, with a search for lower electronic states (89 atoms): 2,758 s on 32 vCPUs (Intel Xeon).", "rev-vdW-DF2 force constants of an adsorbate by finite differences in our DFT code, 2 runs (89 atoms): 319 to 1,080 s each on 16 vCPUs (AMD EPYC, Intel Xeon)."]}